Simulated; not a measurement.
{"formula": "Sr3Al3Ge2SbO14", "space_group": "P321", "property": "point defect", "of": {"defect": "As on Ge's site"}, "method": {"name": "HSE06 supercell at one k-point, with the atoms held where r²SCAN left them after a search in PBEsol, and corrected for its size", "program": "VASP 6.6.1, with our DFT code for the band gap and the permittivities, and pydefect 0.10.1 for the correction"}, "notes": ["Charges from +1 to −1 were calculated, in a supercell of 69 atoms whose images lie 9.7 Å apart. There, at one mean-value k-point, away from Γ, VASP relaxed twelve defect structures with PBEsol, and then, with r²SCAN, the best at each charge that the defect held. A relaxation stops, often at its first step in the second functional, once it is predicted to gain under 4 meV more in the first or 8 meV in the second, and that gain is counted. One that runs out of steps may have up to 50 meV left. The size correction (after Kumagai and Oba) uses a static permittivity of 9.5 to 12.5 by axis.", "VASP then ran HSE06 on three of the defect's structures and on the perfect cell, with the atoms held. Those are the states that were stable in r²SCAN or might become so, and the hybrid hasn't tested any other charge. The valence-band top is the perfect cell's highest level, moved by r²SCAN's step from its k-point to the true top, and the gap of 5.5 eV is HSE06's by our DFT code. These values leave out spin–orbit coupling, which hardly changes the ground state's gap.", "Only the nearest neighbours are listed, so longer bonds may be left out.", "The remaining notes are on the crystal's structure and ground state.", "The gap in r²SCAN is typically 20 to 30% too narrow, by our tests."], "caution": "Some of these results are doubtful; see the notes after them.", "values": {"host_band_gap_eV": 5.47, "stable_charges": [1, -1], "transition_levels": [{"charges": "+1/-1", "above_valence_band_eV": 4.17, "below_conduction_band_eV": 1.3}]}, "structure": {"cell": {"a": 8.311, "c": 5.051}, "sites": [["Sr", "3e", 0.4259, 0, 0], ["Al", "3f", 0.7512, 0, 0.5], ["Ge", "2d", "1/3", "2/3", 0.4771], ["Sb", "1a", 0, 0, 0], ["O", "2d", "1/3", "2/3", 0.8167], ["O", "6g", 0.0968, 0.2195, 0.7633], ["O", "6g", 0.1586, 0.6998, 0.334]], "relaxed_in": "r²SCAN", "starting_structure": "a calculated one from the Materials Cloud three-dimensional crystals database, as copied in the data set Massive Atomic Diversity"}, "ground_state": {"method": "r²SCAN", "program": "our DFT code", "energy_above_hull_meV_per_atom": 0, "magnetic_order": "none"}, "notes_on_the_results": {"notes": ["As the Fermi level rises through the gap, the defect's charge goes from +1 to −1. (+1/−1) lies 4.17 eV above the valence-band top and 1.30 eV below the conduction-band bottom. It takes more than one electron at once (negative U), and there the charge 0 lies 0.53 eV higher.", "Counting from the valence-band top, the study from r²SCAN's energies, in the same gap, has (+1/−1) at 4.08 eV.", "At a charge of +1, it has 4 O at 1.67 to 1.71 Å, where Ge had 4 O at 1.72 to 1.76 Å. At a charge of −1, it has 4 O at 1.75 to 2.03 Å, where Ge had 4 O at 1.72 to 1.76 Å, and lies 0.4 Å off the site, and one O atom has moved 1.4 Å off its site.", "HSE06 often makes so wide a gap too narrow, by a few tenths of an eV or, in the widest, by over 2 eV, so levels may lie further from one edge or both than is given, and one just inside the true gap may be missed."], "on_the_method": {"known_error": "Twenty donors' levels were 0.13 eV from measured ones on average, but the eight deeper than 0.1 eV were 0.3 off and the worst 1.2."}}, "run_times": {"this_property": ["Our DFT code, r²SCAN single point (23 atoms, 36 k-points): 21 s on 4 vCPUs (Intel Xeon Platinum 8259CL).", "Our DFT code, HSE06 single point with band energies (23 atoms, 36 k-points, bands at 2 k-points): 74 s on 16 vCPUs (AMD EPYC).", "Our DFT code, r²SCAN single point with band energies (23 atoms, 72 k-points, bands at 4 k-points): 18 s on 4 vCPUs (AMD EPYC).", "Our DFT code, r²SCAN DFPT Γ-point phonons, permittivity and Born charges with their ground state (23 atoms, 36 k-points, further k-points of its own for the field's response): 71 s on 16 vCPUs (AMD EPYC).", "pydefect, finite-size charge corrections, 13 runs: 2 to 4 s each on 4 vCPUs (AMD EPYC), summing to 37 s.", "Its runs, timed or not, include those on the perfect crystal, and the semilocal search for the defect's structures."]}}